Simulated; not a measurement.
{"formula": "RbNa2Np3S8", "space_group": "Cm", "property": "refractive index and optical absorption", "method": {"name": "r²SCAN+rVV10 by independent particles, moved to HSE06's gap, without excitons, local fields, phonons or spin–orbit coupling", "program": "dft", "known_error": "We have no test on magnets, and in our tests on 54 other crystals with direct gaps over 1.2 eV, it missed the refractive index measured below the gap by 3% on average."}, "notes": ["Spin–orbit coupling, which is left out, splits a partly filled f shell, and may change the gap and this spectrum markedly.", "The onsets share the error of HSE06's gap. We have no test on such magnets, and in our tests on four magnetic dioxides of actinides HSE06 missed the measured gap by 0.3 eV on average.", "Coordinates of k are in the reciprocal axes of the conventional cell.", "The remaining notes are on the crystal's structure and ground state.", "A partly filled 5f shell has several states in r²SCAN, and a calculation can end in one that is up to 0.1 eV per atom above the lowest, with another gap and another ranking of the magnetic orders. An order of the 5f electrons can distort a crystal far more here than it really does: in our tests it strained a cubic one by 3.5%.", "The ground state's moments on neptunium are the spins alone, without the orbital moments that spin–orbit coupling brings. The real moments on neptunium, and their order, may be quite different, or they may vanish.", "r²SCAN puts the filled 5f levels of neptunium too high and the empty ones too low, so the real gap may be much wider than r²SCAN's.", "r²SCAN+rVV10 can choose the wrong magnetic order, or give one to a crystal that really has none."], "caution": "Some of these results are doubtful; see the notes after them.", "values": {"refractive_index_at_long_wavelengths": 2.47, "electronic_permittivity": 6.11, "refractive_index_at_589_nm": 2.21, "refractive_index_at_589_nm_by_polarisation": {"at 6° from a": 1.99, "nearly perpendicular to the ab plane": 2.23, "along b": 2.45}, "birefringence_at_long_wavelengths": 0.502, "birefringence_at_589_nm": 0.464, "abbe_number": null, "onset_of_direct_absorption_at_1_per_μm_eV": 1.37, "onset_above_band_gap_eV": 0.04, "onset_of_direct_absorption_at_10_per_μm_eV": 1.62, "direct_absorption_at_589_nm_per_μm": 11, "efficiency_of_an_ideal_solar_cell_0.5_μm_thick_by_direct_absorption_percent": 32.1}, "structure": {"cell": {"a": 13.891, "b": 8.271, "c": 9.159, "beta": 130.77}, "sites": [["Rb", "2a", 0, 0, 0], ["Na", "2a", 0.3201, 0, 0.7813], ["Na", "2a", 0.6781, 0, 0.9267], ["Np", "2a", 0.6803, 0, 0.4161], ["Np", "4b", 0.4324, 0.2476, 0.4221], ["S", "2a", 0.4256, 0, 0.2088], ["S", "2a", 0.427, 0, 0.6046], ["S", "2a", 0.9314, 0, 0.2477], ["S", "2a", 0.9333, 0, 0.613], ["S", "4b", 0.1834, 0.2923, 0.2084], ["S", "4b", 0.1852, 0.2887, 0.6357]], "relaxed_in": "r²SCAN+rVV10", "starting_structure": "a calculated one from the Alexandria database"}, "ground_state": {"method": "r²SCAN+rVV10", "program": "dft", "energy_above_hull_meV_per_atom": 150, "magnetic_order": "ferromagnetic", "kind_of_order_is_decided_in_this_method": false}, "notes_on_the_results": {"notes": ["Every transition is moved up by 0.73 eV, which makes the least direct gap 1.37 eV, as in HSE06. The band gap in HSE06 is 1.33 eV, and without phonons nothing is absorbed between the two.", "The transition across r²SCAN+rVV10's least direct gap, at a point near k = (0.02, 0.69, −0.01), is weak: its Kane energy 2|p|²/m is 0.05 eV, as a mean over polarisations. No transition at that point up to 3.0 eV higher has a mean Kane energy of 1 eV.", "Some polarisation reaches 1 per μm at 1.37 eV, and at 1.64 eV all of them do, a spread of 0.27 eV. The first polarisation lies at 11° from a and the last nearly perpendicular to the ab plane, 81° apart.", "Up to 8 eV, the mean ε₂, smoothed by 0.1 eV, has peaks of 3.4 at 1.7 eV, 4.8 at 5.1 eV and 4.5 at 7.6 eV.", "Light of 589 nm lies above the direct gap, so the index there is the real part of a complex one, which we haven't tested and which can change fast with the wavelength. The mean index doesn't rise from 656 nm to 486, where it is 2.75 and 2.32, so it has no Abbe number.", "Sunlight (AM1.5G) offers 35.1 mA/cm² above the band gap of 1.33 eV, of which a film 500 nm thick on a mirror, with no reflection at its front, absorbs 33.6. With only the radiative loss of a perfect absorber with that gap, a film's efficiency would be 32.1%. That is as uncertain as the absorption near the edge.", "The shift exceeds the gap that it corrects, so the strength of the absorption near the edge is uncertain. Where that absorption is strong, the index is uncertain too, even at long wavelengths. In a magnet one shift for all transitions is crude, and those within an ion's own shell, which colour many such crystals, are missing. With Np, spin–orbit coupling could lower the edge by anything from almost nothing to about 1.2 eV, and no value from this spectrum is corrected for that. If p, d or f levels of Np form a band edge, spin–orbit coupling mixes them, which can brighten a weak or forbidden transition, though not one that parity forbids, and can shrink the spread between polarisations. r²SCAN+rVV10 misplaces the f levels of Np, so the transitions from or to them are unreliable.", "The remaining notes are on the crystal's structure and ground state.", "The crystal's relaxation began in space group R3m with 14 atoms in the primitive cell, and didn't keep that symmetry.", "The magnetic order is undecided, since an order that lay near or below parallel spins in rougher runs has no final run on this structure."]}, "run_times": {"this_property": ["HSE06 single point with band energies, with its SCF unconverged, 2 runs (14 atoms, 3×3×3 k-mesh, bands at 10 k-points, spin-polarised): 92 s to 2.3 min each on 16 vCPUs (AMD EPYC).", "PBEsol+U single point, 6 runs (14 atoms, 8 k-points, spin-polarised): 24 s to 2.6 min each on 4 vCPUs (AMD EPYC), summing to 6.0 min.", "PBEsol+U search for the lowest filling of the orbitals (14 atoms, 8 k-points, spin-polarised, light settings): 2.8 min on 4 vCPUs (AMD EPYC).", "HSE06 single point with band energies (14 atoms, 3×3×3 k-mesh, bands at 10 k-points, spin-polarised): 24 min on 16 vCPUs (AMD EPYC).", "r²SCAN+rVV10 single point with independent-particle optics, with its SCF unconverged, 2 runs (14 atoms, 120 k-points, 107 empty bands, spin-polarised): 11 to 13 min each on 16 vCPUs.", "r²SCAN+rVV10 single point with independent-particle optics (14 atoms, 120 k-points, 107 empty bands, k·p interpolation between the k-points, spin-polarised): 22 min on 32 vCPUs (Intel Xeon).", "r²SCAN+rVV10 single point with independent-particle optics (14 atoms, 120 k-points, 1 k-point for the optics, 59 empty bands, spin-polarised): 15 min on 16 vCPUs (AMD EPYC).", "Together these used 30 vCPU-hours."]}}